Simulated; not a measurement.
{"series": "Ir on Ge's site in different crystals, at a charge of 0, as a scatterer of heat", "what_changes": "the host, in order of its own conductivity", "about": "These values are gathered from the members' own records, and the series may have further members that aren't given here. A pair of members is compared in the methods that have both. The methods disagree on it if two put it in opposite orders, each by more than any stated margin, and it's otherwise too close to tell if one is within that margin. Signs are counted likewise. A percentage is null where the mean size is within the margin. Agreement between methods doesn't show that they're right.", "quantities": [{"quantity": "the thermal resistivity that 1e20 defects per cm³ add at 300 K, in m K/kW", "methods_and_checks": ["Each value is from VASP's force constants in that method, our T-matrix for one defect, and phono3py's Boltzmann equation, with our own sum over the three lowest branches. HSE06 and PBEsol take part of their force constants from r²SCAN, so the three aren't independent. Scattering by free carriers is left out, and for dopants that give them the measured added resistivity is typically four times r²SCAN's. For other impurities r²SCAN's is typically off by a factor of 1.6, either way. Both missed our pass mark of 1.5. Defects nearly always lower the conductivity, so the tally of signs says little here."], "members": [{"member": "Ge", "r²SCAN": 18.7, "PBEsol": 20.1}, {"member": "ordered SiGe", "r²SCAN": 21.9, "PBEsol": 21.4}], "agreement": {"PBEsol against r²SCAN": {"on_each_member's_sign": {"agree": 2, "disagree": 0}, "on_each_pair's_order": {"agree": 1, "disagree": 0}, "mean_difference": 0.45, "mean_absolute_difference_as_percent_of_the_mean_size": 4.7, "mean_absolute_difference_in_changes_between_members_as_percent_of_their_mean_size": 59.4}}}, {"quantity": "the fall in the conductivity, as a mean over directions, at 300 K with 1e20 defects per cm³, in per cent", "methods_and_checks": ["Each value is from VASP's force constants in that method, our T-matrix for one defect, and phono3py's Boltzmann equation, with our own sum over the three lowest branches. HSE06 and PBEsol take part of their force constants from r²SCAN, so the three aren't independent. Scattering by free carriers is left out, and for dopants that give them the measured added resistivity is typically four times r²SCAN's. For other impurities r²SCAN's is typically off by a factor of 1.6, either way. Both missed our pass mark of 1.5. Defects nearly always lower the conductivity, so the tally of signs says little here."], "members": [{"member": "Ge", "r²SCAN": 52.1, "PBEsol": 49.4}, {"member": "ordered SiGe", "r²SCAN": 73.7, "PBEsol": 69.7}], "agreement": {"margin": 1.0, "PBEsol against r²SCAN": {"on_each_member's_sign": {"agree": 2, "disagree": 0}, "on_each_pair's_order": {"agree": 1, "disagree": 0}, "mean_difference": -3.35, "mean_absolute_difference_as_percent_of_the_mean_size": 5.3, "mean_absolute_difference_in_changes_between_members_as_percent_of_their_mean_size": 6.0}}}, {"quantity": "the guest's mean stiffness against being moved alone, as a change in per cent from that of the atom that it replaces", "methods_and_checks": ["Each value is from VASP's force constants in that method, our T-matrix for one defect, and phono3py's Boltzmann equation, with our own sum over the three lowest branches. HSE06 and PBEsol take part of their force constants from r²SCAN, so the three aren't independent. Scattering by free carriers is left out, and for dopants that give them the measured added resistivity is typically four times r²SCAN's. For other impurities r²SCAN's is typically off by a factor of 1.6, either way. Both missed our pass mark of 1.5."], "members": [{"member": "Ge", "r²SCAN": 48.0, "PBEsol": 57.0}, {"member": "ordered SiGe", "r²SCAN": 46.0, "PBEsol": 55.0}], "agreement": {"margin": 2.0, "PBEsol against r²SCAN": {"on_each_member's_sign": {"agree": 2, "disagree": 0}, "on_each_pair's_order": {"agree": 0, "disagree": 0, "too_close_to_tell": 1}, "mean_difference": 9.0, "mean_absolute_difference_as_percent_of_the_mean_size": 19.1, "mean_absolute_difference_in_changes_between_members_as_percent_of_their_mean_size": null}}}]}